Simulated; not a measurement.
{"formula": "Gd(SO4)F", "space_group": "Pnma", "property": "infrared spectrum", "method": {"name": "r²SCAN, from the harmonic vibrations at Γ and the Born charges, with those charges from Berry phases, and with the electronic permittivity in HSE06", "program": "dft", "known_error": "In our tests of r²SCAN on 200 measured infrared and Raman lines of 41 crystals, half of the frequencies were within 1.6% and nine in ten within 7%, soft ones worst, but no intensity was compared with a measurement; none of those tests was on a magnet."}, "notes": ["In our tests HSE06's electronic permittivity was 5% below the measured one in MnO, and 7 to 25% below PBEsol+U's in four oxides.", "By symmetry, the optical modes are 13Ag + 8B1g + 13B2g + 8B3g, seen in Raman spectra alone; 12B1u + 7B2u + 12B3u, seen in infrared spectra alone; and 8Au, seen in neither.", "Only a few kinds of bond are examined in naming a mode's motion, so it may also stretch others.", "The lines are at their harmonic, transverse frequencies. Stability away from Γ wasn't calculated. Intensities are areas, averaged over directions and for a mole of the formula as it's written. A relative one has the largest as 100, and is null where symmetry forbids the line. Brackets give the direction of the field that is absorbed. Only the main shares of the kinetic energy are given.", "The remaining notes are on the crystal's structure and ground state.", "The gap in r²SCAN is typically 20 to 30% too narrow, by our tests.", "r²SCAN can choose the wrong magnetic order, or give one to a crystal that really has none."], "caution": "Some of these results are doubtful; see the notes after them.", "values": {"infrared_active_lines": 31, "strongest_line_cm-1": 1000, "its_intensity_km_per_mol": 1222, "total_intensity_km_per_mol": 4972, "highest_polar_longitudinal_frequency_cm-1": 1283, "lines": [{"frequency_cm-1": 41, "symmetry": "Au", "relative_intensity": null, "raman_active": false, "kinetic_energy": "Gd 52%, O 33%"}, {"frequency_cm-1": 50, "symmetry": "Ag", "relative_intensity": null, "raman_active": true, "kinetic_energy": "Gd 63%, O 20%"}, {"frequency_cm-1": 62, "symmetry": "B1g", "relative_intensity": null, "raman_active": true, "kinetic_energy": "F 45%, O 28%, Gd 20%"}, {"frequency_cm-1": 64, "symmetry": "Au", "relative_intensity": null, "raman_active": false, "kinetic_energy": "O 81%", "motion": "turns SO₄ groups"}, {"frequency_cm-1": 75, "symmetry": "B3g", "relative_intensity": null, "raman_active": true, "kinetic_energy": "O 63%, Gd 17%"}, {"frequency_cm-1": 76, "symmetry": "B2u (∥ b)", "relative_intensity": 0, "raman_active": false, "kinetic_energy": "F 58%, O 38%"}, {"frequency_cm-1": 83, "symmetry": "B2g", "relative_intensity": null, "raman_active": true, "kinetic_energy": "Gd 69%"}, {"frequency_cm-1": 100, "symmetry": "B3u (∥ a)", "relative_intensity": 0, "raman_active": false, "kinetic_energy": "Gd 71%, O 19%"}, {"frequency_cm-1": 102, "symmetry": "B3g", "relative_intensity": null, "raman_active": true, "kinetic_energy": "O 62%, F 32%", "motion": "turns SO₄ groups"}, {"frequency_cm-1": 103, "symmetry": "Ag", "relative_intensity": null, "raman_active": true, "kinetic_energy": "Gd 69%, O 19%"}, {"frequency_cm-1": 113, "symmetry": "B3g", "relative_intensity": null, "raman_active": true, "kinetic_energy": "Gd 42%, O 33%, F 17%"}, {"frequency_cm-1": 116, "symmetry": "B1g", "relative_intensity": null, "raman_active": true, "kinetic_energy": "O 62%, Gd 38%", "motion": "turns SO₄ groups"}, {"frequency_cm-1": 118, "symmetry": "Au", "relative_intensity": null, "raman_active": false, "kinetic_energy": "F 54%, O 28%, Gd 17%"}, {"frequency_cm-1": 139, "symmetry": "Ag", "relative_intensity": null, "raman_active": true, "kinetic_energy": "Gd 51%, O 39%"}, {"frequency_cm-1": 144, "symmetry": "B3u (∥ a)", "relative_intensity": 9, "raman_active": false, "kinetic_energy": "O 45%, Gd 41%"}, {"frequency_cm-1": 149, "symmetry": "B1g", "relative_intensity": null, "raman_active": true, "kinetic_energy": "F 51%, Gd 25%, O 19%"}, {"frequency_cm-1": 151, "symmetry": "B3g", "relative_intensity": null, "raman_active": true, "kinetic_energy": "F 36%, O 36%, Gd 24%"}, {"frequency_cm-1": 152, "symmetry": "Au", "relative_intensity": null, "raman_active": false, "kinetic_energy": "O 54%, F 33%"}, {"frequency_cm-1": 154, "symmetry": "B2u (∥ b)", "relative_intensity": 10, "raman_active": false, "kinetic_energy": "O 51%, Gd 28%, F 15%"}, {"frequency_cm-1": 159, "symmetry": "B1g", "relative_intensity": null, "raman_active": true, "kinetic_energy": "O 80%"}, {"frequency_cm-1": 162, "symmetry": "B2g", "relative_intensity": null, "raman_active": true, "kinetic_energy": "O 44%, Gd 23%, S 21%", "motion": "shifts SO₄ groups"}, {"frequency_cm-1": 166, "symmetry": "B2u (∥ b)", "relative_intensity": 2, "raman_active": false, "kinetic_energy": "O 81%, F 17%", "motion": "turns SO₄ groups"}, {"frequency_cm-1": 169, "symmetry": "B1u (∥ c)", "relative_intensity": 9, "raman_active": false, "kinetic_energy": "O 51%, S 23%, Gd 17%", "motion": "shifts SO₄ groups"}, {"frequency_cm-1": 172, "symmetry": "B3u (∥ a)", "relative_intensity": 0, "raman_active": false, "kinetic_energy": "O 47%, F 28%", "motion": "shifts SO₄ groups"}, {"frequency_cm-1": 186, "symmetry": "B2g", "relative_intensity": null, "raman_active": true, "kinetic_energy": "Gd 78%, O 17%"}, {"frequency_cm-1": 187, "symmetry": "B1u (∥ c)", "relative_intensity": 2, "raman_active": false, "kinetic_energy": "Gd 78%"}, {"frequency_cm-1": 189, "symmetry": "Ag", "relative_intensity": null, "raman_active": true, "kinetic_energy": "F 46%, O 41%"}, {"frequency_cm-1": 209, "symmetry": "B1u (∥ c)", "relative_intensity": 17, "raman_active": false, "kinetic_energy": "O 57%, Gd 25%, S 16%", "motion": "stretches Gd–O"}, {"frequency_cm-1": 210, "symmetry": "B3u (∥ a)", "relative_intensity": 2, "raman_active": false, "kinetic_energy": "O 81%", "motion": "turns SO₄ groups"}, {"frequency_cm-1": 215, "symmetry": "Ag", "relative_intensity": null, "raman_active": true, "kinetic_energy": "O 87%", "motion": "turns SO₄ groups"}, {"frequency_cm-1": 217, "symmetry": "B2g", "relative_intensity": null, "raman_active": true, "kinetic_energy": "O 83%", "motion": "turns SO₄ groups"}, {"frequency_cm-1": 222, "symmetry": "B2g", "relative_intensity": null, "raman_active": true, "kinetic_energy": "O 57%, F 16%", "motion": "shifts SO₄ groups"}, {"frequency_cm-1": 222, "symmetry": "B1u (∥ c)", "relative_intensity": 1, "raman_active": false, "kinetic_energy": "O 83%", "motion": "turns SO₄ groups"}, {"frequency_cm-1": 249, "symmetry": "B1g", "relative_intensity": null, "raman_active": true, "kinetic_energy": "O 80%", "motion": "turns SO₄ groups"}, {"frequency_cm-1": 250, "symmetry": "Au", "relative_intensity": null, "raman_active": false, "kinetic_energy": "O 75%", "motion": "stretches Gd–O"}, {"frequency_cm-1": 251, "symmetry": "B3u (∥ a)", "relative_intensity": 0, "raman_active": false, "kinetic_energy": "F 61%, O 26%"}, {"frequency_cm-1": 251, "symmetry": "B3g", "relative_intensity": null, "raman_active": true, "kinetic_energy": "O 75%", "motion": "stretches Gd–O"}, {"frequency_cm-1": 252, "symmetry": "B2u (∥ b)", "relative_intensity": 11, "raman_active": false, "kinetic_energy": "O 77%", "motion": "turns SO₄ groups"}, {"frequency_cm-1": 253, "symmetry": "B1u (∥ c)", "relative_intensity": 0, "raman_active": false, "kinetic_energy": "F 67%"}, {"frequency_cm-1": 256, "symmetry": "Ag", "relative_intensity": null, "raman_active": true, "kinetic_energy": "F 52%, O 33%"}, {"frequency_cm-1": 261, "symmetry": "B2g", "relative_intensity": null, "raman_active": true, "kinetic_energy": "F 58%, O 22%"}, {"frequency_cm-1": 374, "symmetry": "B3u (∥ a)", "relative_intensity": 31, "raman_active": false, "kinetic_energy": "F 92%", "motion": "stretches Gd–F"}, {"frequency_cm-1": 374, "symmetry": "Ag", "relative_intensity": null, "raman_active": true, "kinetic_energy": "F 91%", "motion": "stretches Gd–F"}, {"frequency_cm-1": 401, "symmetry": "B2u (∥ b)", "relative_intensity": 0, "raman_active": false, "kinetic_energy": "O 100%", "motion": "bends SO₄ groups"}, {"frequency_cm-1": 408, "symmetry": "B1g", "relative_intensity": null, "raman_active": true, "kinetic_energy": "O 100%", "motion": "bends SO₄ groups"}, {"frequency_cm-1": 421, "symmetry": "Au", "relative_intensity": null, "raman_active": false, "kinetic_energy": "O 99%", "motion": "bends SO₄ groups"}, {"frequency_cm-1": 421, "symmetry": "B3g", "relative_intensity": null, "raman_active": true, "kinetic_energy": "O 100%", "motion": "bends SO₄ groups"}, {"frequency_cm-1": 441, "symmetry": "B1u (∥ c)", "relative_intensity": 2, "raman_active": false, "kinetic_energy": "F 82%, O 17%", "motion": "stretches Gd–F"}, {"frequency_cm-1": 462, "symmetry": "B2g", "relative_intensity": null, "raman_active": true, "kinetic_energy": "F 97%", "motion": "stretches Gd–F"}, {"frequency_cm-1": 479, "symmetry": "B2g", "relative_intensity": null, "raman_active": true, "kinetic_energy": "O 99%", "motion": "bends SO₄ groups"}, {"frequency_cm-1": 486, "symmetry": "Ag", "relative_intensity": null, "raman_active": true, "kinetic_energy": "O 98%", "motion": "bends SO₄ groups"}, {"frequency_cm-1": 490, "symmetry": "B1u (∥ c)", "relative_intensity": 0, "raman_active": false, "kinetic_energy": "O 84%", "motion": "bends SO₄ groups"}, {"frequency_cm-1": 501, "symmetry": "B3u (∥ a)", "relative_intensity": 0, "raman_active": false, "kinetic_energy": "O 99%", "motion": "bends SO₄ groups"}, {"frequency_cm-1": 588, "symmetry": "B2u (∥ b)", "relative_intensity": 3, "raman_active": false, "kinetic_energy": "O 73%, S 26%", "motion": "bends SO₄ groups"}, {"frequency_cm-1": 588, "symmetry": "Au", "relative_intensity": null, "raman_active": false, "kinetic_energy": "O 74%, S 26%", "motion": "bends SO₄ groups"}, {"frequency_cm-1": 601, "symmetry": "B3g", "relative_intensity": null, "raman_active": true, "kinetic_energy": "O 73%, S 26%", "motion": "bends SO₄ groups"}, {"frequency_cm-1": 606, "symmetry": "B1g", "relative_intensity": null, "raman_active": true, "kinetic_energy": "O 75%, S 24%", "motion": "bends SO₄ groups"}, {"frequency_cm-1": 607, "symmetry": "B3u (∥ a)", "relative_intensity": 4, "raman_active": false, "kinetic_energy": "O 73%, S 27%", "motion": "bends SO₄ groups"}, {"frequency_cm-1": 609, "symmetry": "Ag", "relative_intensity": null, "raman_active": true, "kinetic_energy": "O 73%, S 26%", "motion": "bends SO₄ groups"}, {"frequency_cm-1": 621, "symmetry": "B2g", "relative_intensity": null, "raman_active": true, "kinetic_energy": "O 77%, S 23%", "motion": "bends SO₄ groups"}, {"frequency_cm-1": 623, "symmetry": "B1u (∥ c)", "relative_intensity": 0, "raman_active": false, "kinetic_energy": "O 77%, S 23%", "motion": "bends SO₄ groups"}, {"frequency_cm-1": 645, "symmetry": "Ag", "relative_intensity": null, "raman_active": true, "kinetic_energy": "O 72%, S 28%", "motion": "bends SO₄ groups"}, {"frequency_cm-1": 648, "symmetry": "B3u (∥ a)", "relative_intensity": 2, "raman_active": false, "kinetic_energy": "O 70%, S 29%", "motion": "bends SO₄ groups"}, {"frequency_cm-1": 650, "symmetry": "B2g", "relative_intensity": null, "raman_active": true, "kinetic_energy": "O 75%, S 24%", "motion": "bends SO₄ groups"}, {"frequency_cm-1": 651, "symmetry": "B1u (∥ c)", "relative_intensity": 7, "raman_active": false, "kinetic_energy": "O 73%, S 25%", "motion": "bends SO₄ groups"}, {"frequency_cm-1": 1000, "symmetry": "B2u (∥ b)", "relative_intensity": 100, "raman_active": false, "kinetic_energy": "O 56%, S 44%", "motion": "stretches S–O antisymmetrically"}, {"frequency_cm-1": 1001, "symmetry": "Au", "relative_intensity": null, "raman_active": false, "kinetic_energy": "O 56%, S 44%", "motion": "stretches S–O antisymmetrically"}, {"frequency_cm-1": 1014, "symmetry": "B1u (∥ c)", "relative_intensity": 10, "raman_active": false, "kinetic_energy": "O 93%", "motion": "stretches S–O"}, {"frequency_cm-1": 1019, "symmetry": "B3u (∥ a)", "relative_intensity": 0, "raman_active": false, "kinetic_energy": "O 96%", "motion": "stretches S–O"}, {"frequency_cm-1": 1027, "symmetry": "Ag", "relative_intensity": null, "raman_active": true, "kinetic_energy": "O 95%", "motion": "stretches S–O"}, {"frequency_cm-1": 1028, "symmetry": "B2g", "relative_intensity": null, "raman_active": true, "kinetic_energy": "O 97%", "motion": "stretches S–O symmetrically"}, {"frequency_cm-1": 1037, "symmetry": "B3g", "relative_intensity": null, "raman_active": true, "kinetic_energy": "O 57%, S 42%", "motion": "stretches S–O antisymmetrically"}, {"frequency_cm-1": 1045, "symmetry": "B1g", "relative_intensity": null, "raman_active": true, "kinetic_energy": "O 57%, S 43%", "motion": "stretches S–O antisymmetrically"}, {"frequency_cm-1": 1141, "symmetry": "Ag", "relative_intensity": null, "raman_active": true, "kinetic_energy": "O 63%, S 37%", "motion": "stretches S–O antisymmetrically"}, {"frequency_cm-1": 1150, "symmetry": "B1u (∥ c)", "relative_intensity": 96, "raman_active": false, "kinetic_energy": "O 62%, S 38%", "motion": "stretches S–O antisymmetrically"}, {"frequency_cm-1": 1162, "symmetry": "B3u (∥ a)", "relative_intensity": 8, "raman_active": false, "kinetic_energy": "O 63%, S 37%", "motion": "stretches S–O antisymmetrically"}, {"frequency_cm-1": 1167, "symmetry": "B2g", "relative_intensity": null, "raman_active": true, "kinetic_energy": "O 58%, S 41%", "motion": "stretches S–O antisymmetrically"}, {"frequency_cm-1": 1193, "symmetry": "B3u (∥ a)", "relative_intensity": 78, "raman_active": false, "kinetic_energy": "O 58%, S 42%", "motion": "stretches S–O antisymmetrically"}, {"frequency_cm-1": 1196, "symmetry": "Ag", "relative_intensity": null, "raman_active": true, "kinetic_energy": "O 58%, S 42%", "motion": "stretches S–O antisymmetrically"}, {"frequency_cm-1": 1238, "symmetry": "B1u (∥ c)", "relative_intensity": 2, "raman_active": false, "kinetic_energy": "O 56%, S 43%", "motion": "stretches S–O antisymmetrically"}, {"frequency_cm-1": 1265, "symmetry": "B2g", "relative_intensity": null, "raman_active": true, "kinetic_energy": "O 57%, S 43%", "motion": "stretches S–O antisymmetrically"}]}, "structure": {"cell": {"a": 8.449, "b": 7.039, "c": 6.443}, "sites": [["Gd", "4c", 0.0532, 0.25, 0.1496], ["S", "4c", 0.4076, 0.25, 0.8127], ["O", "4c", 0.0177, 0.25, 0.5133], ["O", "4c", 0.243, 0.25, 0.8786], ["O", "8d", 0.0606, 0.5835, 0.1739], ["F", "4c", 0.2927, 0.25, 0.2986]], "relaxed_in": "r²SCAN", "starting_structure": "a calculated one from the Materials Project"}, "ground_state": {"method": "r²SCAN", "program": "dft", "energy_above_hull_meV_per_atom": 0, "magnetic_order": "antiferromagnetic", "kind_of_order_is_decided_in_this_method": false}, "notes_on_the_results": {"notes": ["The second strongest line, at 1150 cm⁻¹, is 96% as strong as the strongest, so a small error could make them change places.", "The Born charges, as means over directions and each element's atoms, are 4.19 for Gd, 4.01 for S, −1.71 for O and −1.36 for F. A line's dipole needn't follow from the mean Born charges, since their principal values run from −3.03 to −0.83 for O and from −2.54 to −0.70 for F.", "The remaining notes are on the crystal's structure and ground state.", "The magnetic order is undecided, since the lowest states are too close to rank with confidence.", "The gap depends on the order: in r²SCAN and on the same k-points, another state, with a net moment of 3.5 μB per formula unit, has a gap that is 0.07 eV narrower."]}, "run_times": {"this_property": ["r²SCAN finite-difference Γ-point phonons with their ground state (28 atoms, 36 k-points, spin-polarised): 14 min on 16 vCPUs (AMD EPYC).", "r²SCAN single point with Berry-phase polarisation, 27 runs (28 atoms, 48 k-points, spin-polarised): 22 to 35 s each on 16 vCPUs, summing to 13 min.", "HSE06 single point (28 atoms, 8 k-points, spin-polarised): 37 s on 16 vCPUs (AMD EPYC).", "HSE06 DFPT permittivity and Born charges with their ground state (28 atoms, 8 k-points, further k-points of its own for the field's response, spin-polarised): 4.7 min on 32 vCPUs (AMD EPYC).", "Together these used 9.8 vCPU-hours."]}}